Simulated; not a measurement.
{"formula": "Zn(BF4)2", "space_group": "C2/c", "property": "electronic permittivity and Born charges", "method": {"name": "HSE06 perturbation theory, with the ions held, on the structure from r²SCAN+rVV10", "program": "dft", "known_error": "In our tests of HSE06 on 19 crystals without moments, the electronic permittivity was typically 2% from the measured one, and at worst 35% too low."}, "notes": ["The indices and the reflectance, at normal incidence, hold well below the gap and above the vibrations, and the polarisability is by Clausius and Mossotti's relation. A single permittivity is a mean over directions, and the single index and the reflectance follow from the mean electronic permittivity. The principal indices are listed lowest first, and the birefringence is their spread.", "Tensors have x along a and y in the plane of a and b, and a Born tensor is that of the atom at its site's listed position, with a row for each direction of the field. An element's sites are numbered in the structure's order.", "The structure's stability wasn't tested in HSE06.", "The remaining notes are on the crystal's structure and ground state.", "The gap of a halide in r²SCAN+rVV10 is typically 25 to 35% too narrow, by our tests."], "caution": "The crystal's structure or ground state is in some doubt; see the notes after the results.", "values": {"electronic_permittivity": 1.87, "refractive_index": 1.37, "principal_refractive_indices": [1.345, 1.369, 1.385], "birefringence": 0.04, "reflectance_below_the_gap": 0.024, "electronic_polarisability_Å3_per_formula_unit": 6.72, "electronic_permittivity_tensor": [[1.86, 0, -0.05], [0, 1.87, 0], [-0.05, 0, 1.87]], "born_charges_e": [{"site": "Zn", "mean": 2.17, "tensor": [[2.17, 0, -0.29], [0, 2.15, 0], [-0.38, 0, 2.2]]}, {"site": "B", "mean": 2.29, "tensor": [[2.22, 0.06, -0.28], [0.17, 2.34, 0], [-0.14, 0.26, 2.3]]}, {"site": "F1", "mean": -0.83, "tensor": [[-0.72, -0.07, -0.1], [-0.05, -0.7, 0.17], [-0.16, 0.2, -1.08]]}, {"site": "F2", "mean": -0.92, "tensor": [[-1.1, -0.27, 0.52], [-0.31, -0.7, 0.17], [0.49, 0.12, -0.96]]}, {"site": "F3", "mean": -0.84, "tensor": [[-0.77, 0.28, 0], [0.25, -0.92, -0.1], [0.04, -0.22, -0.81]]}, {"site": "F4", "mean": -0.78, "tensor": [[-0.71, -0.27, 0], [-0.28, -1.09, -0.03], [-0.04, -0.1, -0.54]]}]}, "structure": {"cell": {"a": 12.189, "b": 6.234, "c": 8.811, "beta": 131.39}, "sites": [["Zn", "4e", 0, -0.0259, 0.25], ["B", "8f", 0.0929, 0.258, 0.537], ["F", "8f", 0.0534, 0.2255, 0.1468], ["F", "8f", 0.096, 0.2344, 0.7019], ["F", "8f", 0.1675, 0.0789, 0.5389], ["F", "8f", 0.1484, 0.4477, 0.5459]], "relaxed_in": "r²SCAN+rVV10", "starting_structure": "a calculated one from the Alexandria database"}, "ground_state": {"method": "r²SCAN+rVV10", "program": "dft", "energy_above_hull_meV_per_atom": 40, "magnetic_order": "none"}, "notes_on_the_results": {"notes": ["The remaining notes are on the crystal's structure and ground state.", "The crystal lies 40 meV per atom above another structure of this formula, one from our own calculations in space group P-3."]}, "run_times": {"this_property": ["HSE06 single point (22 atoms, 16 k-points): 11 s on 16 vCPUs (AMD EPYC).", "HSE06 DFPT permittivity and Born charges with their ground state (22 atoms, 16 k-points, further k-points of its own for the field's response): 54 s on 16 vCPUs (AMD EPYC).", "Together these used 17 vCPU-minutes."]}}